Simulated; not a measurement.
{"formula": "NaSb3F10", "space_group": "P6_3", "property": "band gap under pressure", "method": {"name": "r²SCAN, from cells of slightly less and more volume with the shape and atoms relaxed, at 0 K", "program": "dft", "known_error": "In our tests of r²SCAN on nine mostly stiff crystals without moments, the gap's dE/d ln V was on average 1.0 eV from the measured one and its dE/dP 7 meV per GPa, though a soft crystal's error per GPa can be many times that."}, "notes": ["The slopes leave out spin–orbit coupling, which can change them.", "The remaining notes are on the crystal's structure and ground state.", "The gap of a halide in r²SCAN is typically 25 to 35% too narrow, by our tests."], "values": {"gap_slope_with_pressure_meV_per_GPa": -64.8, "gap_slope_with_log_volume_eV": 1.27, "least_direct_gap_slope_with_log_volume_eV": 1.24, "hydrostatic_bulk_modulus_GPa": 19.6}, "structure": {"cell": {"a": 8.226, "c": 7.634}, "sites": [["Na", "2b", "1/3", "2/3", 0], ["Sb", "6c", 0.1193, 0.3398, 0.4137], ["F", "2b", "1/3", "2/3", 0.4231], ["F", "6c", 0.0367, 0.5426, 0.8816], ["F", "6c", 0.1107, 0.8861, 0.8241], ["F", "6c", 0.1922, 0.3951, 0.1691]], "relaxed_in": "r²SCAN", "starting_structure": "a measured one from the Crystallography Open Database"}, "ground_state": {"method": "r²SCAN", "program": "dft", "energy_above_hull_meV_per_atom": 0, "band_gap_eV": 5.5, "band_gap_with_spin_orbit_eV": 5.43, "magnetic_order": "none"}, "notes_on_the_results": {"notes": ["With 2% less and more volume (steps of 0.02 in ln V), and the shape and atoms relaxed, the pressure changes by +0.42 and −0.36 GPa, which is a bulk modulus of 19.6 GPa. Each 1% of volume changes a by 0.16% and c by 0.67%.", "The r²SCAN gap changes by −27 meV when squeezed and by +24 meV when stretched, so dE/d ln V is 1.27 eV and dE/dP is −64.8 meV per GPa.", "The least direct gap changes by −26 meV when squeezed and by +23 meV when stretched, so its dE/d ln V is 1.24 eV and its dE/dP is −63.4 meV per GPa."]}, "run_times": {"this_property": ["r²SCAN relaxation in a fixed cell, 5 runs (28 atoms, 5×5×5 k-mesh): from 13 s to 65 s (both of those: 3 steps) on 16 vCPUs, summing to 2.9 min.", "r²SCAN single point with band energies, 3 runs (28 atoms, 3×3×3 k-mesh, bands at 24 k-points): 12 to 14 s each on 16 vCPUs (AMD EPYC), summing to 38 s.", "Together these used 57 vCPU-minutes."]}}